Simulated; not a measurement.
{"formula": "Cu2ZnSiSe2S2", "space_group": "Fmm2", "property": "surface energy and band edges", "of": {"face": "(1 1 3)", "terminations": ["Cu, with S at 0.31 Å beneath it as cut", "Se, with Si at 0.45 Å beneath it as cut"]}, "method": {"name": "r²SCAN on a slab, with HSE06 for the band edges that are marked so", "program": "dft", "known_error": "In our tests on ten faces, ionisation energies were on average 0.4 eV off in HSE06 and 0.8 in r²SCAN, and up to 1.1 and 1.7 too low (MgO), and seven faces' affinities 0.3 and 0.4 eV off on average, and up to 0.9 and 1.2; the surface energy is untested."}, "notes": ["The band edges are the crystal's own, and leave out the face's states in the gap, which either side may hold.", "The cut breaks 5.8 Cu–Se (2.41 Å), 1.9 Cu–S (2.27 Å), 1.9 Si–Se (2.29 Å) and 1.9 Zn–S (2.39 Å) bonds per nm², for the two new faces together.", "The slab's two sides differ, so its energy and stress are their means, and any pair of numbers is in the order of the terminations.", "The slab is bare and stoichiometric. A learned potential (PET-OMat) chose its cut and starting positions, from which r²SCAN relaxed it, with its middle held. A reconstruction may have been missed.", "The remaining notes are on the crystal's structure and ground state.", "r²SCAN puts Cu's and Ag's filled d levels too high, so such a compound's gap is typically 0.6 to 1.1 eV too narrow, and can close."], "values": {"mean_surface_energy_J_per_m2": 0.5, "ionisation_energy_eV": [5.17, 5.14], "electron_affinity_eV": [3.95, 3.93], "ionisation_energy_hse06_eV": [5.78, 5.63], "electron_affinity_hse06_eV": [3.79, 3.65], "empty_surface_states_below_conduction_bottom_eV": 0.31, "mean_tensile_surface_stress_averaged_over_directions_N_per_m": 0.2, "outer_atoms_move_out_from_slab_middle_A": [{"Cu": -0.79}, {"Se": -0.03}]}, "structure": {"cell": {"a": 7.535, "b": 7.652, "c": 10.792}, "sites": [["Cu", "8b", 0.25, 0.25, 0], ["Zn", "4a", 0, 0, 0.2303], ["Si", "4a", 0, 0, 0.7315], ["Se", "8c", 0, 0.2376, 0.8604], ["S", "8d", 0.232, 0, 0.6124]], "relaxed_in": "r²SCAN", "starting_structure": "a calculated one from the Open Quantum Materials Database", "slab": {"atoms": 48, "thickness_A": 17.9, "surface_cell": {"a": 5.37, "b": 10.03, "gamma": 104.8}}}, "ground_state": {"method": "r²SCAN", "program": "dft", "energy_above_hull_meV_per_atom": 14, "magnetic_order": "none"}, "run_times": {"this_property": ["The learned potential PET-OMat, first guess at the structure, which DFT may not use (8 atoms): 9 s on 4 vCPUs (AMD EPYC).", "The learned potential PET-OMat, screening and relaxations of candidate slabs, 4 runs (at most 128 atoms): from 57 s (1 face) to 4.2 min (13 faces) on 16 vCPUs, summing to 7.5 min.", "r²SCAN single point, 7 runs: from 19 s (32 atoms, 16 k-points, cell with vacuum) to 7.2 min (80 atoms, 54 k-points, cell with vacuum) on 16 vCPUs (AMD EPYC), summing to 13 min.", "r²SCAN single point, 4 runs: from 19 s (8 atoms, 80 k-points) to 68 s (24 atoms, 16 k-points, cell with vacuum) on 4 vCPUs (AMD EPYC), summing to 2.5 min.", "r²SCAN relaxation in a fixed cell, 4 runs (6 k-points, cell with vacuum): from 24 s (32 atoms, 6 steps) to 96 s (80 atoms, 6 steps) on 16 vCPUs (AMD EPYC), summing to 3.3 min.", "r²SCAN single point, 12 runs: from 17 s (32 atoms, 8 k-points, cell with vacuum) to 6.5 min (96 atoms, 36 k-points, cell with vacuum) on 16 vCPUs (AMD EPYC), summing to 16 min.", "r²SCAN single point, 5 runs: from 7 s (8 atoms, 72 k-points) to 29 s (8 atoms, 216 k-points) on 4 vCPUs (AMD EPYC), summing to 80 s.", "r²SCAN single point with band energies, 3 runs (cell with vacuum): from 60 s (40 atoms, 16 k-points, bands at 20 k-points) to 2.8 min (80 atoms, 8 k-points, bands at 17 k-points) on 16 vCPUs (AMD EPYC), summing to 5.2 min.", "HSE06 single point with band energies (8 atoms, 5×5×5 k-mesh, bands at 3 k-points): 40 s on 16 vCPUs (AMD EPYC).", "r²SCAN single point with band energies, 2 runs (8 atoms, bands at 1 k-point): 12 s (4×4×4 k-mesh) and 18 s (5×5×5 k-mesh) on 4 vCPUs (AMD EPYC).", "HSE06 single point, 3 runs (cell with vacuum): from 22 s (24 atoms, 4 k-points) to 98 s (48 atoms, 4 k-points) on 16 vCPUs (AMD EPYC), summing to 3.3 min.", "r²SCAN relaxation in a fixed cell, 2 runs (9 k-points, cell with vacuum): 24 s (24 atoms, 5 steps) and 42 s (40 atoms, 6 steps) on 16 vCPUs (AMD EPYC).", "Together these used 14 vCPU-hours.", "These runs were for 6 cuts of its faces together."]}}